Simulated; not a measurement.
{"formula": "Cu3Ga4Se8", "space_group": "P-4", "property": "electric field gradients and quadrupole couplings", "method": {"name": "r²SCAN", "program": "dft", "known_error": "In our tests on 74 crystals, 83 quadrupole couplings of various elements lay typically 10% from the measured ones, and within 25% four times in five, though small ones can be far off."}, "caution": "Some of these results are doubtful; see the notes after them.", "structure": {"cell": {"a": 5.569, "c": 10.948}, "sites": [["Cu", "1a", 0, 0, 0], ["Cu", "2g", 0, 0.5, 0.2577], ["Ga", "1b", 0, 0, 0.5], ["Ga", "1c", 0.5, 0.5, 0], ["Ga", "2g", 0, 0.5, 0.7407], ["Se", "4h", 0.2446, 0.2499, 0.1272], ["Se", "4h", 0.2592, 0.7382, 0.382]], "relaxed_in": "r²SCAN", "starting_structure": "a guess, made by putting other elements into another crystal's structure, and relaxing or resizing it with learned potentials"}, "values": {"sites": null}, "ground_state": {"method": "r²SCAN", "program": "dft", "energy_above_hull_meV_per_atom": 8, "magnetic_order": "none"}, "notes_on_the_results": {"notes": ["The gradients are for atoms at rest. Vzz is the tensor's principal value of largest size, in 10²¹ V/m², and η its asymmetry. C_Q is the size of eQVzz/h, for ⁶³Cu, which has spin 3/2 and Q = −220 mb (Stone, IAEA, INDC(NDS)-0833, 2021). A site's number counts its element's sites in the structure's order. None is given as a value, since a gradient at Cu didn't settle.", "The gradient at Cu1 didn't settle, since its Vzz of about +0.09 changes by 0.05 on a coarser mesh of k-points.", "At Cu2, Vzz = −1.38 at right angles to c and η = 0.43, so ⁶³Cu has C_Q = 7.36 MHz and its NQR line at 3.79 MHz. A coarser mesh of k-points changes it by 6%.", "By Löwdin's projections, Cu2's d orbitals hold 9.75 electrons, and dxy + dx²−y² − (dxz + dyz)/2 − dz² is +0.01, with z along the axis of Vzz. These counts move charge from anions to cations, so they compare only between sites with like neighbours, and to about 0.03 electron. A positive imbalance makes Vzz more positive, but uneven p orbitals, which aren't counted, often outweigh it.", "Vzz at other sites: Ga1 +0.09, Ga2 −0.23, Ga3 −3.73 (with η = 0.87, so of unsure sign), Se1 −14.7 (with η = 0.88, so of unsure sign), Se2 −21.9.", "At another element's site that isn't called unsure, a coarser mesh of k-points may change the gradient by up to a quarter, or by 0.04 × 10²¹ V/m² where it is small."]}, "run_times": {"this_property": ["r²SCAN single point with electric field gradients, 2 runs (15 atoms): 24 s (294 k-points) and 42 s (512 k-points) on 16 vCPUs (AMD EPYC).", "r²SCAN single point (15 atoms, 294 k-points): 36 s on 16 vCPUs (AMD EPYC).", "Together these used 27 vCPU-minutes."]}}